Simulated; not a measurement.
{"formula": "Sr2Cu2Ga3", "space_group": "C2/m", "property": "optical response and colour of a metal", "method": {"name": "r²SCAN", "program": "dft", "known_error": "In our tests on 21 metals, its reflectance near 633 nm missed the measured one by 4 percentage points in the median, but by 19 to 28 in copper, TiN and AuAl₂, and in an earlier test by 38 in VN."}, "notes": ["The spectrum is that of independent particles, without local fields or spin–orbit coupling. The free electrons' damping isn't calculated, but taken as 0.1 eV. The transitions between bands are smeared by 0.1 eV, and their lifetimes, which would smooth peaks and dips, are left out.", "A reflectance is a flat surface's at normal incidence, and the colour is that of its mirror reflection in daylight. They and ε are means over polarisations. The film is free-standing and has that mean ε, and the sunlight is AM1.5G. The sphere is far smaller than the wavelength, and a value for a range is a mean over photon energy.", "r²SCAN puts the filled d bands of Cu too high, so any transitions from them begin too low, in a true metal by some tenths of an eV.", "The lowest plasmon is taken as the first energy at which ε₁ rises through zero with an ε₂ under 2, or under 5 if that zero is sharp. The strongest peak of energy loss can lie far higher. Over 8 eV ε₁ often grazes zero, so the plasmon can be many eV wide, and another zero could have counted. Its energy hasn't been tested against measurement."], "structure": {"cell": {"a": 11.331, "b": 4.134, "c": 7.559, "beta": 123.68}, "sites": [["Sr", "4i", 0.3671, 0, 0.2408], ["Cu", "4i", 0.3766, 0, 0.8036], ["Ga", "2a", 0, 0, 0], ["Ga", "4i", 0.1533, 0, 0.4378]], "relaxed_in": "r²SCAN", "starting_structure": "a calculated one from the Alexandria database"}, "values": {"unscreened_plasma_energy_of_free_electrons_eV": 4.34, "least_unscreened_plasma_energy_over_polarisations_eV": 3.58, "polarisation_of_plasmon_and_onset": "in the direction in which the crystal conducts best", "lowest_plasmon_eV": 11.9, "interband_onset_eV": null, "reflectance_percent": {"450 nm": 50, "550 nm": 58, "633 nm": 57, "650 nm": 57}, "permittivity_at_633_nm": {"ε1": -4.8, "ε2": 18}, "interband_ε2": {"0.5 eV": 54, "0.75 eV": 36, "1 eV": 30, "1.25 eV": 24, "1.5 eV": 23, "2 eV": 18, "3 eV": 10, "5 eV": 5.3}, "plasmonic_quality_−ε1/ε2_at_633_nm": 0.26, "colour_CIELAB": {"L*": 80, "a*": -1, "b*": 6, "C*": 6}, "sunlight_absorbed_by_an_opaque_piece_percent": 40, "daylight_through_a_10_nm_film_percent": 28, "width_of_hyperbolic_range_eV": 0.0, "absorption_of_a_small_sphere_in_water_um2_per_um3": {"400 to 700 nm": 19, "700 to 1350 nm": 5.9}, "mean_interband_ε2_from_800_to_2500_nm": 31}, "ground_state": {"method": "r²SCAN", "program": "dft", "energy_above_hull_meV_per_atom": 97, "magnetic_order": "none"}, "notes_on_the_results": {"notes": ["The free electrons' plasma energy is 4.34 eV (4.9 along b, 4.4 at 59° from a and 3.6 at 26° from c). The plasmon is given for light polarised in the direction in which the crystal conducts best. With the transitions between bands, the lowest plasmon lies at 11.90 eV, where that polarisation's ε₁ rises through zero and ε₂, with the free electrons' part, is 0.48.", "For light polarised in the direction in which the crystal conducts best, the ε₂ of the transitions between bands is already over 1 at 0.3 eV, the lowest energy that is looked at, so no onset is given. A clear window, in which it stays under 1 just above the plasmon, is looked for only where the plasmon lies under 5 eV.", "At 633 nm, by axis, ε is −9.9 + 21i at 44° from c, −4.9 + 20i along b and 0.40 + 15i at 11° from a. Depending on the polarisation, the reflectance runs from 48 to 65%, a contrast of 17 points.", "The absorption of a small sphere of it in water has no strong, clear peak between 0.5 and 5 eV, but rises to 103 μm² per μm³ by 5 eV. The sphere's plasmon needs ε₁ near −3.5 and a small ε₂.", "From 2.57 eV to 4.97 eV, ε₁ is negative for one polarisation and positive for another, and that is the widest of several such stretches. But to count as hyperbolic it has to be larger in size than ε₂ in both, and no such range is 0.05 eV wide. Within that stretch it comes nearest at 3.28 eV, where ε is −6.7 + 8.4i at 56° from c and 1.9 + 7.9i at 22° from a."]}, "run_times": {"this_property": ["r²SCAN single point with independent-particle optics (7 atoms, 450 k-points, 103 bands, k·p interpolation between the k-points): 2.5 min on 4 vCPUs (AMD EPYC)."]}}